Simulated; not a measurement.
{"formula": "FeIr", "space_group": "Pm-3m", "property": "altermagnetism and spin splitting", "method": {"name": "r²SCAN", "program": "dft", "known_error": "Its classing of a given order agreed with a second analysis for all 137 antiferromagnets in our tests, so it is as sure as the calculated order and structure."}, "notes": ["These values belong to the calculated collinear order, which may well not be the real one, and another order would have others.", "In the calculated order, spins are opposed in all of the Fe–Fe pairs at 2.99 Å and in none at 4.23 Å. The real crystal's pattern can be another.", "The values leave out spin–orbit coupling.", "The remaining notes are on the crystal's structure and ground state.", "r²SCAN can give a metal moments that are too large, or that the real one lacks, and can choose the wrong order."], "values": {"is_altermagnet": false, "largest_spin_moment_within_a_sphere_μB": 3.35}, "structure": {"cell": {"a": 2.99}, "sites": [["Fe", "1a", 0, 0, 0], ["Ir", "1b", 0.5, 0.5, 0.5]], "relaxed_in": "r²SCAN", "starting_structure": "a calculated one from the Open Quantum Materials Database"}, "ground_state": {"method": "r²SCAN", "program": "dft", "energy_above_hull_meV_per_atom": 0, "magnetic_order": "antiferromagnetic"}, "notes_on_the_results": {"notes": ["It isn't an altermagnet, since a translation takes one spin's atoms to the other's, which makes the two spins' bands the same at every k-point. None of the orders that were searched is one.", "The remaining notes are on the crystal's structure and ground state.", "The crystal's relaxation began in space group Pmma with 4 atoms in the primitive cell, and ended within 0.03 Å of the higher symmetry of space group Pm-3m."]}}